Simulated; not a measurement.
{"formula": "Zn4Ta2O9", "space_group": "P-3c1", "property": "relaxed structure and formation energy", "method": {"name": "r²SCAN", "program": "dft", "known_error": "On oxides and halides in our tests, it missed measured formation enthalpies by 0.07 eV per atom and volumes by 1% on average. Its competing phases and elements may have used any of our builds. Put on one zero, their energies agreed within 0.13 meV per atom in nine of ten, but about one magnetic run in fifty ended in another state."}, "notes": ["A learned potential took the relaxation's first steps, and DFT finished it. No distortion of lower symmetry was looked for, except any that an order of spins or orbitals brings, so the crystal may be unstable against one.", "The values with spin–orbit coupling rest on a further run, with no atom moved. All the others leave it out.", "The hull is built from a list of measured and predicted phases of these elements, in the same method. Most of those were relaxed by a learned potential and then loosely by DFT, which in a few left the potential's cell as it was.", "In our tests the cohesive energies of 22 transition metals missed by 0.4 eV per atom on average, and a compound carries its elements' errors in proportion.", "A label such as Zn1 counts that element's sites, in the structure's order.", "The formation energy is relative to hcp Zn, bcc Ta and O₂ molecules.", "The relaxed crystal is itself among the listed phases, one from the Materials Project.", "In a wide-gap oxide of Ti, V, Nb, Ta, Mo or W, the gap in r²SCAN is typically 0 to 15% below the measured edge of absorption, by our tests."], "values": {"formation_energy_eV_per_atom": -2.3, "energy_above_hull_meV_per_atom": 31, "cohesive_energy_eV_per_atom": 5.46, "band_gap_eV": 3.56, "gap_is_direct": false, "least_direct_gap_eV": 3.64, "density_g_per_cm3": 7.77, "volume_Å3_per_atom": 10.93, "magnetic_order": "none", "formation_energy_with_spin_orbit_eV_per_atom": -2.298, "band_gap_with_spin_orbit_eV": 3.56, "least_direct_gap_with_spin_orbit_eV": 3.61, "dimensions_of_bonding": 3, "is_polar": false, "nearest_neighbours_Å": {"Ta–O": 1.89, "Zn–O": 1.99}, "neighbours": {"Zn1": "6 O (3 at 2.06 and 3 at 2.17 Å) [ZnO₆ octahedron, angles 82 to 100°]", "Zn2": "6 O (3 at 1.99 and 3 at 2.31 Å) [ZnO₆ octahedron, uneven bonds, angles 76 to 108°]", "Ta": "6 O (3 at 1.89 and 3 at 2.14 Å) [TaO₆ octahedron, uneven bonds, angles 74 to 103°]", "O1": "2 Zn at 1.99 Å and 2 Ta at 2.14 Å", "O2": "1 Ta at 1.89 Å and 3 Zn (1 at 2.06, 1 at 2.17 and 1 at 2.31 Å)"}, "shortest_distances_of_other_pairs_Å": {"Zn–Zn": 3.02, "Ta–Ta": 3.09, "Zn–Ta": 3.1}, "lowest_mixture_of_other_formulas": [{"formula": "Zn3Ta2O8", "space_group": "C2/c", "share_of_atoms": 0.867, "formation_energy_eV_per_atom": -2.438, "structure_is_from": "the Materials Project"}, {"formula": "ZnO", "space_group": "P6_3mc", "share_of_atoms": 0.133, "formation_energy_eV_per_atom": -1.636, "structure_is_from": "the Materials Project"}], "energy_above_that_mixture_meV_per_atom": 31}, "structure": {"cell": {"a": 5.172, "c": 14.151}, "sites": [["Zn", "4d", "1/3", "2/3", 0.0159], ["Zn", "4d", "1/3", "2/3", 0.3011], ["Ta", "4c", 0, 0, 0.1408], ["O", "6f", 0.2859, 0, 0.25], ["O", "12g", 0.022, 0.3415, 0.9158]], "relaxed_in": "r²SCAN", "before_relaxation": {"source": "a calculated one from the Materials Project", "space_group": "P-3c1", "cell": {"a": 5.244, "c": 14.347}, "sites": [["Zn", "4d", "1/3", "2/3", 0.0184], ["Zn", "4d", "1/3", "2/3", 0.3032], ["Ta", "4c", 0, 0, 0.1415], ["O", "6f", 0.2852, 0, 0.25], ["O", "12g", 0.0236, 0.3403, 0.9157]]}}, "notes_on_the_results": {"notes": ["Through its 6 O, Zn1 shares a face with 1 Zn, edges with 3 Zn, and corners with 3 Zn (Zn–O–Zn 129°) and 6 Ta. Through its 6 O, Zn2 shares a face with 1 Zn, edges with 3 Ta, and corners with 6 Zn (Zn–O–Zn 113 to 129°) and 3 Ta. Through its 6 O, Ta shares a face with 1 Ta, edges with 3 Zn, and corners with 9 Zn.", "Another structure of this formula, one from the Materials Project in space group P-1, lies 2 meV per atom below the crystal, which counts as a tie, and its volume is about 7% larger.", "No moments survive from a start with parallel spins.", "The band gap is indirect, from K to Γ. The least direct gap lies at Γ."]}, "run_times": {"relaxation_and_ground_state": ["The learned potential PET-MAD, first guess at the structure, which DFT may not use (30 atoms): 11 s on 4 vCPUs (Intel Xeon).", "r²SCAN single point (30 atoms, 36 k-points, spin-polarised): 7 s on 16 vCPUs (Intel Xeon).", "r²SCAN single point, 2 runs (30 atoms): 13 s (36 k-points) and 23 s (144 k-points) on 4 vCPUs.", "r²SCAN relaxation (30 atoms, 36 k-points, 6 steps): 18 s on 4 vCPUs (Intel Xeon 6975P-C).", "r²SCAN single point with band energies, 2 runs (30 atoms, 36 k-points): 26 s (bands at 49 k-points) and 29 s (bands at 16 k-points) on 4 vCPUs.", "r²SCAN+SOC single point with band energies (30 atoms, 36 k-points, bands at 9 k-points): 62 s on 4 vCPUs (AMD EPYC).", "Together these used 14 vCPU-minutes."]}}